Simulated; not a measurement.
{"formula": "Ho3Pt2Ga9", "space_group": "Immm", "property": "vacancy", "of": {"defect": "Pt vacancy", "charge": 0}, "method": {"name": "r²SCAN supercell, relaxed in a fixed cell", "program": "our DFT code", "known_error": "In 25 pure metals the vacancy's energy was 0.3 eV from the measured one on average and up to 1.1 eV off; no alloy or metallic compound was checked, and of magnetic compounds only two oxides, whose O vacancies were 0.3 and 0.9 eV too high."}, "notes": ["It is in a supercell of 56 atoms that repeats every 10.0 Å.", "The 4f electrons of Ho are held in the core, so their moments are left out, and their number can't change beside a vacancy.", "In the compound the chemical potential of Pt is at most its element's, and wherever it is lower, the vacancy costs less by as much.", "The values leave out spin–orbit coupling.", "The remaining notes are on the crystal's structure and ground state.", "Ho is calculated as trivalent, with its 4f electrons held in the core, so their moment and levels are left out. Its PAW file is pslibrary's, regenerated with an added f projector that was set by agreement with VASP.", "The ground state's values with spin–orbit coupling are our DFT code's without it, plus the changes that VASP finds in r²SCAN, since our DFT code can't add it with our PAW files that hold 4f electrons in the core."], "structure": {"cell": {"a": 4.165, "b": 9.944, "c": 12.193}, "sites": [["Ho", "2a", 0, 0, 0], ["Ho", "4i", 0, 0, 0.3233], ["Pt", "4h", 0, 0.2266, 0.5], ["Ga", "2d", 0.5, 0, 0.5], ["Ga", "8l", 0, 0.2799, 0.13], ["Ga", "8l", 0, 0.3754, 0.3317]], "relaxed_in": "r²SCAN", "starting_structure": "a calculated one from the Materials Project"}, "values": {"formation_energy_with_its_atom_put_in_its_element_eV": 2.2, "the_same_with_no_atom_moved_eV": 2.6, "element_as": "fcc Pt (space group Fm-3m)", "change_of_net_moment_without_4f_moments_muB": 0.0}, "ground_state": {"method": "r²SCAN", "program": "our DFT code", "energy_above_hull_meV_per_atom": 15, "magnetic_order_without_4f_moments": "none"}, "notes_on_the_results": {"notes": ["Relaxing moves the nearest atoms: 6 Ga by up to 0.31 Å inwards.", "The vacancy is set against the supercell relaxed without it, which lies 0.12 eV under the undistorted crystal. A learned potential (PET-OMat) gave DFT its first guess, and found no other low minimum by pushing the atoms around this vacancy. From the undistorted crystal, DFT reached the same energy."]}, "run_times": {"this_property": ["The learned potential PET-OMat, relaxations of a supercell with a vacancy (55 atoms, 1 defect position): 39 s on 16 vCPUs (Intel Xeon).", "Our DFT code, r²SCAN relaxation in a fixed cell, 3 runs (18 k-points): from 62 s (55 atoms, 6 steps) to 92 s (56 atoms, 6 steps) on 16 vCPUs (AMD EPYC), summing to 3.8 min.", "Our DFT code, r²SCAN single point, 8 runs: from 26 s (14 atoms, 576 k-points) to 3.5 min (56 atoms, 144 k-points) on 16 vCPUs (AMD EPYC), summing to 12 min.", "Our DFT code, r²SCAN single point (14 atoms, 72 k-points): 11 s on 4 vCPUs (AMD EPYC).", "Together these used 4.5 vCPU-hours.", "Its runs, timed or not, include those on the perfect crystal, but not any shared ones behind its element's energy."]}}